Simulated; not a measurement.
{"formula": "Li8NbO6", "space_group": "P-1", "property": "electronic permittivity and Born charges", "method": {"name": "HSE06 perturbation theory, with the ions held, on the structure from r²SCAN, in its magnetic order", "program": "dft", "known_error": "In our tests of HSE06 on 15 magnetic insulators, beside four in which it gave no value or didn't finish, the electronic permittivity was typically 6% from the measured one, and no crystal's mean error was much over 10%, except in two compounds of Eu, whose values were 20 and 51% too high, but no tested crystal had a moment on a 4d or 5d metal."}, "notes": ["The indices and the reflectance, at normal incidence, hold well below the gap and above the vibrations, and the polarisability is by Clausius and Mossotti's relation. A single permittivity is a mean over directions, and the single index and the reflectance follow from the mean electronic permittivity. The principal indices are listed lowest first, and the birefringence is their spread.", "Tensors have x along a and y in the plane of a and b, and a Born tensor is that of the atom at its site's listed position, with a row for each direction of the field. An element's sites are numbered in the structure's order.", "The structure's stability wasn't tested in HSE06.", "The remaining notes are on the crystal's structure and ground state.", "r²SCAN can choose the wrong magnetic order, or give one to a crystal that really has none."], "caution": "Some of these results are doubtful; see the notes after them.", "structure": {"cell": {"a": 5.332, "b": 5.453, "c": 5.923, "alpha": 91.19, "beta": 115.77, "gamma": 118.99}, "sites": [["Li", "2i", 0.1283, 0.2356, 0.637], ["Li", "2i", 0.263, 0.496, 0.3671], ["Li", "2i", 0.2999, 0.6317, 0.9748], ["Li", "2i", 0.4117, 0.8973, 0.6461], ["Nb", "1a", 0, 0, 0], ["O", "2i", 0.1298, 0.9057, 0.754], ["O", "2i", 0.1564, 0.7628, 0.2437], ["O", "2i", 0.4812, 0.3912, 0.2403]], "relaxed_in": "r²SCAN", "starting_structure": "a calculated one from the Materials Project"}, "values": {"electronic_permittivity": 3.29, "refractive_index": 1.81, "principal_refractive_indices": [1.805, 1.81, 1.826], "birefringence": 0.022, "reflectance_below_the_gap": 0.084, "electronic_polarisability_Å3_per_formula_unit": 13.4, "electronic_permittivity_tensor": [[3.26, -0.01, 0], [-0.01, 3.27, 0], [0, 0, 3.33]], "born_charges_e": [{"site": "Li1", "mean": 1.0, "tensor": [[0.84, 0.19, -0.16], [0.15, 1.02, -0.03], [-0.03, -0.01, 1.15]]}, {"site": "Li2", "mean": 0.98, "tensor": [[0.82, -0.18, 0.04], [-0.16, 1.01, 0.13], [0.03, 0.03, 1.12]]}, {"site": "Li3", "mean": 1.04, "tensor": [[1.19, -0.03, -0.02], [0, 1.2, -0.01], [-0.01, -0.01, 0.74]]}, {"site": "Li4", "mean": 1.02, "tensor": [[1.14, 0.01, 0.13], [-0.01, 0.77, -0.1], [0.03, -0.02, 1.16]]}, {"site": "Nb", "mean": 4.37, "tensor": [[4.56, -0.06, -0.61], [-0.02, 4.13, 0.03], [-0.59, 0.05, 4.44]]}, {"site": "O1", "mean": -2.16, "tensor": [[-2.61, 0, 0.85], [-0.01, -1.63, -0.03], [0.77, -0.01, -2.23]]}, {"site": "O2", "mean": -2.04, "tensor": [[-1.84, 0.47, -0.27], [0.45, -2.19, 0.57], [-0.25, 0.52, -2.1]]}, {"site": "O3", "mean": -2.04, "tensor": [[-1.82, -0.43, -0.28], [-0.42, -2.24, -0.55], [-0.24, -0.53, -2.06]]}]}, "ground_state": {"method": "r²SCAN", "program": "dft", "energy_above_hull_meV_per_atom": 57, "magnetic_order": "antiferromagnetic"}, "notes_on_the_results": {"notes": ["Where the gap without exact exchange is narrow or closed, as it is here, HSE06's electronic permittivity can be far off.", "The remaining notes are on the crystal's structure and ground state.", "Without a U, the gap in r²SCAN of a compound with moments on an open d shell can be several times too narrow."]}, "run_times": {"this_property": ["HSE06 single point (30 atoms, 32 k-points, spin-polarised): 45 s on 16 vCPUs (AMD EPYC).", "HSE06 DFPT permittivity and Born charges with their ground state (30 atoms, 32 k-points, spin-polarised): 28 min on 32 vCPUs (AMD EPYC).", "Together these used 15 vCPU-hours."]}}